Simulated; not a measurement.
{"formula": "La4FeIn", "space_group": "Immm", "property": "electric field gradients and quadrupole couplings", "method": {"name": "r²SCAN", "program": "dft", "known_error": "In our tests on 74 crystals, none a known magnet or with a U, 83 quadrupole couplings lay typically 10% from the measured ones, but small ones can be far off, and in four salts with nearly degenerate d orbitals Fe's Mössbauer splittings were mostly 1.6 to 3 times too large."}, "notes": ["The gradients are for atoms at rest. Vzz is the tensor's principal value of largest size. A coupling is the size of eQVzz/h, for the isotope's tabulated quadrupole moment Q (Stone, IAEA, INDC(NDS)-0833, 2021). A site's number counts its element's sites in the structure's order.", "Spin–orbit coupling is left out, which can move the gradients at and beside In. In our tests it moved some heavy elements' by next to nothing, and Bi's in Bi₂Se₃ by over half.", "At La1, La2, La3 and Fe, a coarser mesh of k-points may change the gradient by up to a quarter, or by 0.04 × 10²¹ V/m² where it is small.", "The gradients are those of the magnetic state, whose order, uneven filling of the orbitals or slight distortion can give a site a gradient or an asymmetry that the structure's symmetry forbids. Where it makes a site's atoms differ, the largest is given. An NQR line leaves out the hyperfine field of that order, which would split it.", "The remaining notes are on the crystal's structure and ground state.", "r²SCAN puts the magnetic metals Cr, Fe and Co too low in energy beside many of their compounds, so one that has been made can seem unstable, most of all where that element is among its competing phases.", "r²SCAN can give a metal moments that are too large, or that the real one lacks, and can choose the wrong order."], "caution": "Some of these results are doubtful; see the notes after them.", "structure": {"cell": {"a": 6.14, "b": 7.404, "c": 16.026}, "sites": [["La", "4g", 0, 0.2811, 0], ["La", "4i", 0, 0, 0.188], ["La", "8l", 0, 0.2369, 0.3802], ["Fe", "4e", 0.3093, 0, 0], ["In", "4j", 0.5, 0, 0.3048]], "relaxed_in": "r²SCAN", "starting_structure": "a guess, made by putting other elements into a known structure and scaling its cell"}, "values": {"sites": {"La1": {"Vzz_1e21_V_per_m2": -11.6, "asymmetry": 0.34, "isotope": "139La", "quadrupole_coupling_size_MHz": 57.8, "highest_NQR_line_MHz": 12.2}, "La2": {"Vzz_1e21_V_per_m2": -8.57, "asymmetry": 0.85, "isotope": "139La", "quadrupole_coupling_size_MHz": 42.7, "highest_NQR_line_MHz": 8.45}, "La3": {"Vzz_1e21_V_per_m2": 5.52, "asymmetry": 0.15, "isotope": "139La", "quadrupole_coupling_size_MHz": 27.5, "highest_NQR_line_MHz": 5.88}, "Fe": {"Vzz_1e21_V_per_m2": -2.21, "asymmetry": 0.86}, "In": {"Vzz_1e21_V_per_m2": -3.35, "asymmetry": 0.12, "Vzz_axis": "along c", "isotope": "115In", "quadrupole_coupling_size_MHz": 62.6, "highest_NQR_line_MHz": 10.4}}}, "ground_state": {"method": "r²SCAN", "program": "dft", "energy_above_hull_meV_per_atom": 79, "magnetic_order": "antiferromagnetic"}, "notes_on_the_results": {"notes": ["By Löwdin's projections, In's p orbital along the axis of Vzz holds 0.82 electrons, and the two across it 0.81 each on average. These counts move charge from anions to cations, so they compare only between sites with like neighbours, and to about 0.03 electron. In our tests an imbalance of under 0.2 electron followed the gradient poorly.", "Where the asymmetry is near 1, Vzz's sign and axis say little.", "The remaining notes are on the crystal's structure and ground state.", "The crystal's relaxation began in space group C2/c with 12 atoms in the primitive cell, and ended within 0.03 Å of the higher symmetry of space group Immm."]}, "run_times": {"this_property": ["r²SCAN single point with electric field gradients, 2 runs (24 atoms, spin-polarised): 4.7 min (120 k-points) and 22 min (280 k-points) on 16 vCPUs (Intel Xeon).", "r²SCAN single point (24 atoms, 120 k-points, spin-polarised): 6.8 min on 16 vCPUs (Intel Xeon).", "Together these used 8.9 vCPU-hours."]}}